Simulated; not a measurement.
{"formula": "CaSnTeO6", "space_group": "P312", "property": "electronic permittivity and Born charges", "method": {"name": "HSE06 perturbation theory, with the ions held, on the structure from r²SCAN", "program": "dft", "known_error": "In our tests of HSE06 on 19 crystals without moments, the electronic permittivity was typically 2% from the measured one, and at worst 35% too low."}, "notes": ["The indices and the reflectance, at normal incidence, hold well below the gap and above the vibrations, and the polarisability is by Clausius and Mossotti's relation. A single permittivity is a mean over directions, and the single index and the reflectance follow from the mean electronic permittivity. The principal indices are listed lowest first, and the birefringence is their spread.", "Tensors have x along a and y in the plane of a and b, and a Born tensor is that of the atom at its site's listed position, with a row for each direction of the field.", "The structure's stability wasn't tested in HSE06.", "The values leave out spin–orbit coupling.", "The remaining notes are on the crystal's structure and ground state.", "The gap in r²SCAN is typically 20 to 30% too narrow, by our tests."], "values": {"electronic_permittivity": 3.23, "refractive_index": 1.8, "principal_refractive_indices": [1.682, 1.853, 1.853], "birefringence": 0.171, "reflectance_below_the_gap": 0.081, "electronic_polarisability_Å3_per_formula_unit": 12.3, "electronic_permittivity_tensor": [[3.43, 0, 0], [0, 3.43, 0], [0, 0, 2.83]], "born_charges_e": [{"site": "Ca", "mean": 2.62, "tensor": [[2.46, 0, 0], [0, 2.46, 0], [0, 0, 2.95]]}, {"site": "Sn", "mean": 3.83, "tensor": [[4.51, 0, 0], [0, 4.51, 0], [0, 0, 2.48]]}, {"site": "Te", "mean": 4.74, "tensor": [[5.35, 0, 0], [0, 5.35, 0], [0, 0, 3.53]]}, {"site": "O", "mean": -1.87, "tensor": [[-1.66, -0.1, 0.36], [-0.11, -2.44, 0.13], [0.45, 0.11, -1.49]]}]}, "structure": {"cell": {"a": 5.282, "c": 5.007}, "sites": [["Ca", "1a", 0, 0, 0], ["Sn", "1d", "1/3", "2/3", 0.5], ["Te", "1f", "2/3", "1/3", 0.5], ["O", "6l", 0.3762, 0.0187, 0.7169]], "relaxed_in": "r²SCAN", "starting_structure": "a calculated one, made by putting other elements into a structure from the Materials Project or the Crystallography Open Database and relaxing it with the learned potential PET-OMat"}, "ground_state": {"method": "r²SCAN", "program": "dft", "energy_above_hull_meV_per_atom": 0, "magnetic_order": "none"}, "run_times": {"this_property": ["HSE06 single point (9 atoms, 3×3×3 k-mesh): 9 s on 16 vCPUs (AMD EPYC).", "HSE06 DFPT permittivity and Born charges with their ground state (9 atoms, 3×3×3 k-mesh, further k-points of its own for the field's response): 23 s on 16 vCPUs (AMD EPYC).", "Together these used 8.5 vCPU-minutes."]}}